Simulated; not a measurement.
{"series": "Hf(MeCp)* → Hf* + (MeCp)* (MeCp is methylcyclopentadienyl, C6H7), on the clean faces of conductors", "what_changes": "the face", "about": "These values are gathered from the members' own records, and the series may have further members that aren't given here. A pair of members is compared in the methods that have both. The methods disagree on it if two put it in opposite orders, each by more than any stated margin, and it's otherwise too close to tell if one is within that margin. Signs are counted likewise. A percentage is null where the mean size is within the margin. Agreement between methods doesn't show that they're right.", "quantities": [{"quantity": "the reaction's energy, in eV", "methods_and_checks": ["Plane-wave PAW DFT. rev-vdW-DF2 made the structures and vibrations, from starts that learned potentials proposed, and r²SCAN+rVV10, optB88-vdW and RPBE are single points on those structures. optB88-vdW is close kin to rev-vdW-DF2, so their agreement shows little, and RPBE has no dispersion, so it binds large fragments too weakly. A star marks what is adsorbed. Each fragment is alone in its cell on a clean face, where a film that grows is crowded and rough. Energies are electronic, with no zero-point energy unless they say so. Against 9 binding energies of H, O and small molecules on Ru, Rh and Ir, derived from measurements, the mean absolute error was 0.33 eV (29% of the mean size) in rev-vdW-DF2, 0.49 (43%) in r²SCAN+rVV10, 0.33 (29%) in optB88-vdW and 0.29 (25%) in RPBE. In rev-vdW-DF2, all of them were too strong. RPBE's error is mostly that of NH₃ and two alkanes, which it binds too weakly or not at all. In rev-vdW-DF2, 7 differences between them of over 0.2 eV (0.61 on average) were 25% off, and 100% had the right sign. So rev-vdW-DF2 missed our pass mark (0.2 eV and 25%, with differences under 50% off and 85% right in sign). Trends between faces are barely tested. No measured case had a halogen, a precursor or a large ligand, or was on Mo or a compound. In all 26 whole reactions that were checked against tabulated enthalpies (of metal halides, carbonyls and RuO₄), all four methods put the way from the gaseous precursor to the film too far uphill, by a mean 1.6 to 1.9 eV a molecule (47% to 57% of the mean size). Their spread doesn't show this error, and how it's shared among the steps is unknown."], "members": [{"member": "HfN(100)", "rev-vdW-DF2": 1.17, "r²SCAN+rVV10": 1.17, "optB88-vdW": 1.07, "RPBE": 1.81}, {"member": "HfSi(210)", "rev-vdW-DF2": 1.47, "r²SCAN+rVV10": 1.81, "optB88-vdW": 1.44, "RPBE": 1.75}], "agreement": {"margin": 0.05, "all methods but RPBE": {"on_each_member's_sign": {"agree": 2, "disagree": 0}, "on_each_pair's_order": {"agree": 1, "disagree": 0}}, "all methods": {"on_each_member's_sign": {"agree": 2, "disagree": 0}, "on_each_pair's_order": {"agree": 0, "disagree": 1}}, "r²SCAN+rVV10 against rev-vdW-DF2": {"on_each_member's_sign": {"agree": 2, "disagree": 0}, "on_each_pair's_order": {"agree": 1, "disagree": 0}, "mean_difference": 0.17, "mean_absolute_difference_as_percent_of_the_mean_size": 12.9, "mean_absolute_difference_in_changes_between_members_as_percent_of_their_mean_size": 113.3}, "optB88-vdW against rev-vdW-DF2": {"on_each_member's_sign": {"agree": 2, "disagree": 0}, "on_each_pair's_order": {"agree": 1, "disagree": 0}, "mean_difference": -0.065, "mean_absolute_difference_as_percent_of_the_mean_size": 4.9, "mean_absolute_difference_in_changes_between_members_as_percent_of_their_mean_size": 23.3}, "RPBE against rev-vdW-DF2": {"on_each_member's_sign": {"agree": 2, "disagree": 0}, "on_each_pair's_order": {"agree": 0, "disagree": 1}, "mean_difference": 0.46, "mean_absolute_difference_as_percent_of_the_mean_size": 34.8, "mean_absolute_difference_in_changes_between_members_as_percent_of_their_mean_size": 120.0}}}, {"quantity": "the barrier, as the rise from the reactants to the highest of them, the top and the products, in eV", "methods_and_checks": ["Plane-wave PAW DFT. rev-vdW-DF2 made the structures and vibrations, from starts that learned potentials proposed, and r²SCAN+rVV10, optB88-vdW and RPBE are single points on those structures. optB88-vdW is close kin to rev-vdW-DF2, so their agreement shows little, and RPBE has no dispersion, so it binds large fragments too weakly. A star marks what is adsorbed. Each fragment is alone in its cell on a clean face, where a film that grows is crowded and rough. Energies are electronic, with no zero-point energy unless they say so. Against 15 barriers of small molecules on Ru, Rh, Ir and NiAl, derived from measurements (three are those of functionals that match molecular beams, one of them RPBE), the mean absolute error was 0.41 eV (46% of the mean size) in rev-vdW-DF2, 0.50 (55%) in r²SCAN+rVV10, 0.35 (39%) in optB88-vdW and 0.16 (18%) in RPBE. On average rev-vdW-DF2 put the 7 from the gas 0.56 eV (77%) too low, the 5 splittings on the surface 0.29 eV (31%) too low and the 3 recombinations 0.28 eV (22%) too high. In rev-vdW-DF2, 29 differences between them of over 0.2 eV (0.87 on average) were 58% off, and 86% had the right sign. So rev-vdW-DF2 missed our pass mark (0.2 eV and 25%, with differences under 50% off and 85% right in sign). RPBE met it. Trends between faces are barely tested. No measured case had a halogen, a precursor or a large ligand, or was on Mo or a silicide. In all 26 whole reactions that were checked against tabulated enthalpies (of metal halides, carbonyls and RuO₄), all four methods put the way from the gaseous precursor to the film too far uphill, by a mean 1.6 to 1.9 eV a molecule (47% to 57% of the mean size). Their spread doesn't show this error, and how it's shared among the steps is unknown."], "members": [{"member": "HfN(100)", "rev-vdW-DF2": 1.26, "r²SCAN+rVV10": 1.3, "optB88-vdW": 1.17, "RPBE": 2.0}, {"member": "HfSi(210)", "rev-vdW-DF2": 2.0, "r²SCAN+rVV10": 2.29, "optB88-vdW": 1.93, "RPBE": 2.21}], "agreement": {"margin": 0.05, "all methods but RPBE": {"on_each_member's_sign": {"agree": 2, "disagree": 0}, "on_each_pair's_order": {"agree": 1, "disagree": 0}}, "all methods": {"on_each_member's_sign": {"agree": 2, "disagree": 0}, "on_each_pair's_order": {"agree": 1, "disagree": 0}}, "r²SCAN+rVV10 against rev-vdW-DF2": {"on_each_member's_sign": {"agree": 2, "disagree": 0}, "on_each_pair's_order": {"agree": 1, "disagree": 0}, "mean_difference": 0.165, "mean_absolute_difference_as_percent_of_the_mean_size": 10.1, "mean_absolute_difference_in_changes_between_members_as_percent_of_their_mean_size": 33.8}, "optB88-vdW against rev-vdW-DF2": {"on_each_member's_sign": {"agree": 2, "disagree": 0}, "on_each_pair's_order": {"agree": 1, "disagree": 0}, "mean_difference": -0.08, "mean_absolute_difference_as_percent_of_the_mean_size": 4.9, "mean_absolute_difference_in_changes_between_members_as_percent_of_their_mean_size": 2.7}, "RPBE against rev-vdW-DF2": {"on_each_member's_sign": {"agree": 2, "disagree": 0}, "on_each_pair's_order": {"agree": 1, "disagree": 0}, "mean_difference": 0.475, "mean_absolute_difference_as_percent_of_the_mean_size": 29.1, "mean_absolute_difference_in_changes_between_members_as_percent_of_their_mean_size": 71.6}}}]}